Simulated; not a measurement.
{"formula": "Zr4GeSb7", "space_group": "Pm", "property": "electric field gradients and quadrupole couplings", "method": {"name": "r²SCAN", "program": "dft", "known_error": "In our tests on 74 crystals, 83 quadrupole couplings of various elements lay typically 10% from the measured ones, and within 25% four times in five, though small ones can be far off."}, "notes": ["The gradients are for atoms at rest. Vzz is the tensor's principal value of largest size. A coupling is the size of eQVzz/h, for the isotope's tabulated quadrupole moment Q (Stone, IAEA, INDC(NDS)-0833, 2021). A site's number counts its element's sites in the structure's order.", "Spin–orbit coupling is left out, which can move the gradients at and beside Sb. In our tests it moved some heavy elements' by next to nothing, and Bi's in Bi₂Se₃ by over half."], "caution": "Some of these results are doubtful; see the notes after them.", "values": {"sites": {"Zr1": {"Vzz_1e21_V_per_m2": -3.89, "asymmetry": 0.16, "isotope": "91Zr", "quadrupole_coupling_size_MHz": 16.6, "highest_NQR_line_MHz": 4.94}, "Zr2": {"Vzz_1e21_V_per_m2": -3.91, "asymmetry": 0.18, "isotope": "91Zr", "quadrupole_coupling_size_MHz": 16.6, "highest_NQR_line_MHz": 4.96}, "Zr3": {"Vzz_1e21_V_per_m2": -2.96, "asymmetry": 0.32, "isotope": "91Zr", "quadrupole_coupling_size_MHz": 12.6, "highest_NQR_line_MHz": 3.7}, "Zr4": {"Vzz_1e21_V_per_m2": -3.2, "asymmetry": 0.13, "isotope": "91Zr", "quadrupole_coupling_size_MHz": 13.6, "highest_NQR_line_MHz": 4.07}, "Ge": {"Vzz_1e21_V_per_m2": -17.3, "asymmetry": 0.05, "isotope": "73Ge", "quadrupole_coupling_size_MHz": 82.0, "highest_NQR_line_MHz": 13.7}, "Sb1": {"Vzz_1e21_V_per_m2": 13.0, "asymmetry": 0.44, "Vzz_axis": "at 55° to its shortest bond (to Zr)", "isotope": "121Sb", "quadrupole_coupling_size_MHz": 171, "highest_NQR_line_MHz": 49.5}, "Sb2": {"Vzz_1e21_V_per_m2": 8.0, "asymmetry": 0.63, "Vzz_axis": "at 48° to its shortest bond (to Zr)", "isotope": "121Sb", "quadrupole_coupling_size_MHz": 105, "highest_NQR_line_MHz": 29.6}, "Sb3": {"Vzz_1e21_V_per_m2": -30.8, "asymmetry": 0.17, "Vzz_axis": "at 87° to its shortest bond (to Sb)", "isotope": "121Sb", "quadrupole_coupling_size_MHz": 405, "highest_NQR_line_MHz": 121}, "Sb4": {"Vzz_1e21_V_per_m2": -25.1, "asymmetry": 0.14, "Vzz_axis": "at 88° to its shortest bond (to Ge)", "isotope": "121Sb", "quadrupole_coupling_size_MHz": 330, "highest_NQR_line_MHz": 98.6}, "Sb5": {"Vzz_1e21_V_per_m2": 13.0, "asymmetry": 0.33, "Vzz_axis": "at 54° to its shortest bond (to Zr)", "isotope": "121Sb", "quadrupole_coupling_size_MHz": 171, "highest_NQR_line_MHz": 50.3}, "Sb6": {"Vzz_1e21_V_per_m2": -31.1, "asymmetry": 0.18, "Vzz_axis": "at 88° to its shortest bond (to Sb)", "isotope": "121Sb", "quadrupole_coupling_size_MHz": 408, "highest_NQR_line_MHz": 122}, "Sb7": {"Vzz_1e21_V_per_m2": -8.18, "asymmetry": 0.5, "Vzz_axis": "at 43° to its shortest bond (to Zr)", "isotope": "121Sb", "quadrupole_coupling_size_MHz": 107, "highest_NQR_line_MHz": 30.9}}}, "structure": {"cell": {"a": 7.336, "b": 3.979, "c": 9.663, "beta": 90.42}, "sites": [["Zr", "1a", 0, 0, 0], ["Zr", "1a", 0.4935, 0, 0.1722], ["Zr", "1b", 0.019, 0.5, 0.5052], ["Zr", "1b", 0.5192, 0.5, 0.6825], ["Ge", "1a", 0.3909, 0, 0.8854], ["Sb", "1a", 0.3283, 0, 0.4908], ["Sb", "1a", 0.8328, 0, 0.6964], ["Sb", "1a", 0.888, 0, 0.294], ["Sb", "1b", 0.1471, 0.5, 0.8016], ["Sb", "1b", 0.1864, 0.5, 0.1902], ["Sb", "1b", 0.6243, 0.5, 0.3854], ["Sb", "1b", 0.6767, 0.5, 0.9814]], "relaxed_in": "r²SCAN", "starting_structure": "a calculated one from the Materials Project"}, "ground_state": {"method": "r²SCAN", "program": "dft", "energy_above_hull_meV_per_atom": 2, "magnetic_order": "none"}, "notes_on_the_results": {"notes": ["By Löwdin's projections, Sb3's p orbital along the axis of Vzz holds 1.33 electrons, and the two across it 1.02 each on average; Sb4's p orbital along the axis of Vzz holds 1.30 electrons, and the two across it 1.03 each on average; Sb6's p orbital along the axis of Vzz holds 1.33 electrons, and the two across it 1.01 each on average. These counts move charge from anions to cations, so they compare only between sites with like neighbours, and to about 0.03 electron. In our tests such counts followed large changes of a gradient, but not always those of about 10%.", "At Zr1, Zr2, Zr3, Zr4 and Ge, a coarser mesh of k-points may change the gradient by up to a quarter, or by 0.04 × 10²¹ V/m² where it is small."]}, "run_times": {"this_property": ["r²SCAN single point with electric field gradients, 2 runs (12 atoms): 25 s (320 k-points) and 43 s (660 k-points) on 16 vCPUs (AMD EPYC).", "r²SCAN single point (12 atoms, 320 k-points): 33 s on 16 vCPUs (AMD EPYC).", "Together these used 27 vCPU-minutes."]}}